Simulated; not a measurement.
{"formula": "KLuMnS3", "space_group": "Cmcm", "property": "magnetic ground state among collinear orders", "method": {"name": "r²SCAN", "program": "dft", "known_error": "On insulators without a U in our tests, it told rightly whether a magnet has a net moment or is an antiferromagnet in 124 of 135, missed measured ordered moments by 0.4 μB on average, and gave an order to 9 of 22 that really have none. Its competing phases and elements may have used any of our builds. Put on one zero, their energies agreed within 0.13 meV per atom in nine of ten, but about one magnetic run in fifty ended in another state."}, "notes": ["The moments are spins alone, and a site's is that within a sphere whose radius is about 0.4 of its atom's shortest bond.", "A label such as S2 counts that element's sites, in the structure's order."], "caution": "Some of these results are doubtful; see the notes after them.", "values": {"magnetic_order": "antiferromagnetic", "kind_of_order_is_decided_in_this_method": true, "net_moment_μB_per_formula_unit": 0.0, "site_moments_μB": {"Mn": [3.96, -3.96], "S2": [0.04, -0.04]}, "list_of_orders": [{"order": "the ground state's order (spins opposed in all of the Mn–Mn pairs at 3.97 Å, none at 5.35 Å and half at 7.36 Å)", "energy_meV_per_magnetic_atom": -95}, {"order": "spins opposed in all of the Mn–Mn pairs at 3.97 Å, half at 5.35 Å and half at 7.36 Å", "energy_meV_per_magnetic_atom": -85}, {"order": "spins opposed in all of the Mn–Mn pairs at 3.97 Å, all at 5.35 Å and half at 7.36 Å", "energy_meV_per_magnetic_atom": -75}, {"order": "spins opposed in none of the Mn–Mn pairs at 3.97 Å, all at 5.35 Å and none at 7.36 Å", "energy_meV_per_magnetic_atom": -51}, {"order": "parallel spins", "energy_meV_per_magnetic_atom": 0}]}, "structure": {"cell": {"a": 3.945, "b": 14.168, "c": 10.439}, "sites": [["K", "4c", 0, 0.2586, 0.25], ["Lu", "4a", 0, 0, 0], ["Mn", "4c", 0, 0.5375, 0.25], ["S", "4c", 0, 0.9405, 0.25], ["S", "8f", 0, 0.3775, 0.5581]], "relaxed_in": "r²SCAN", "starting_structure": "a calculated one from the Open Quantum Materials Database"}, "ground_state": {"method": "r²SCAN", "program": "dft", "energy_above_hull_meV_per_atom": 32}, "notes_on_the_results": {"notes": ["By their coarse meshes of k-points, the list's energies can be several meV off.", "Spins are opposed in all of the Mn–Mn pairs at 3.94 Å and in none at 5.33 Å. The spins form alternating (110) layers, 3.8 Å apart.", "This is the lowest state found from nine collinear starts. The list's distances and energies, per Mn, are from rougher runs with fewer k-points, on the structure relaxed from parallel spins. With the two compared states relaxed and with the full k-points, this state lies 100 meV per Mn below parallel spins. The list leaves out further states, from −50 up.", "Without a U, the gap in r²SCAN of a compound with moments on an open d shell can be several times too narrow."]}}